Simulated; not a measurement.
{"title": "F₂ breaking the Si–Si back bond of (*Si)₃SiF, on Si(111), with one H on each top Si atom", "sort": "cleavage of a back bond", "process": "chemical etching, by neutral molecules or atoms in a vacuum, with no ions, light or solvent", "equation": "(*Si)₃SiF + F₂(g) → (*Si)₂SiF₂ + *SiF", "notation": "A star marks an atom that is bound to the rest of the solid, a dot a dangling bond, and (g) one molecule or atom in the gas.", "surface": "Si(111), with one H on each top Si atom. On the reacting Si atom, F took the place of H.", "molecules": ["F₂, fluorine"], "series": [{"series": "A molecule breaks one of a surface atom's bonds (the proton's relay: none; the surface: Si(111), with one H on each top Si atom; the site: 1; the bond: to *Si (a back bond); the atom's end groups: F; the atom's bonds to the solid: 3)", "what_changes": "the etchant", "here": "F₂"}, {"series": "A molecule breaks one of a surface atom's bonds (the etchant: F₂; the proton's relay: none; the surface: Si(111), with one H on each top Si atom; the site: 1; the bond: to *Si (a back bond); the atom's bonds to the solid: 3)", "what_changes": "the atom's end groups", "here": "F"}, {"series": "A molecule breaks one of a surface atom's bonds (the etchant: F₂; the proton's relay: none; the atom's end groups: F; the atom's bonds to the solid: 3; the kind of bond: one to the solid)", "what_changes": "the surface and its site, and where an atom has unlike bonds the one that breaks", "here": "Si(111), with one H on each top Si atom; site 1; (*Si)₃SiF; bond to *Si (a back bond)"}, {"series": "A molecule breaks one of a surface atom's bonds (the etchant: F₂; the proton's relay: none; the surface: Si(111), with one H on each top Si atom; the site: 1; the atom's end groups at first: F; the kind of bond: one to the solid; the earlier steps' gas: HF)", "what_changes": "the number of earlier steps on that atom", "here": "0, (*Si)₃SiF, bond to *Si (a back bond)"}, {"series": "A molecule breaks one of a surface atom's bonds (the etchant: X₂; the proton's relay: none; the surface: Si(111), with one H on each top Si atom; the site: 1; the bond: to *Si (a back bond); the atom's end groups: X; the atom's bonds to the solid: 3)", "what_changes": "the halogen X", "here": "F"}], "method": {"slab": "The slab was cut from the bulk crystal, with 3 bilayers and an H-capped back. The lowest bilayer and its H are held. For this record DFT relaxed all but the 27 held atoms of the slab's 72 (Si₅₄H₁₇F), in a periodic cell of 11.53 by 11.53 Å at 120° (1.15 nm²) that is 22.5 Å high.", "dft": "Plane-wave PAW DFT, with a cutoff of 570 eV (around which the plane waves fade out), a 2×2 mesh of k-points shifted from Γ by 0.5 and 0.5 of a step, Gaussian smearing of 0.01 eV and a dipole correction. Each gas is one molecule in a box, at the same cutoff. Structures were converged on r²SCAN+rVV10's own forces, to 0.03 eV/Å unless a doubt says otherwise, by our optimiser, in which a learned potential only chooses the next point. Each energy is then a single point with a search for lower electronic states, magnetic ones included. The values in HSE06-D3(BJ), rev-vdW-DF2, RPBE and ωB97M-V are such single points on r²SCAN+rVV10's structures, and not those methods' own minima or saddles. RPBE has no dispersion term, so can put a state that dispersion binds, as it does a large adsorbed molecule, far too high.", "search": "Paths were searched with the potential PET-MAD (PET-MAD-S 1.6, learned from r²SCAN without spin), with D3(BJ) added. From 3 choices of reacting atoms it relaxed 80 poses with the bonds half made, tried to climb from 4 of them to saddles, and drove the bonds from 26 other starts, and found 0 paths. A path, or another reaction altogether, may exist. Beside those counts, a second search from 24 new starts, with another learned potential, offered DFT no further path. Paths that begin after some other reaction were refused. That was so for 21 of the first search's tries, so another reaction may come first. Products with no other broken bond were also sought from every side of the bond. A further try sought open lines along which to lead the etchant to the bond, but none looked promising in PET-MAD, so DFT followed none.", "zero_point_terms": "They are harmonic, from the vibrations of 12 atoms at and around the reacting bonds, with all the others held."}, "known_errors": ["Where 17 saddles from the same search were set against experiments, mostly for small molecules on silicon and metals, r²SCAN+rVV10's energy from the gas was off by 0.38 eV on average (70% of their mean size), and too low in 16. Against seven measured activation energies of eliminations from silanes, halodisilanes and germanes in the gas, r²SCAN+rVV10 with zero-point terms was off by 0.18 eV on average (8%), and missed our mark on the changes between like reactions (0.28 eV off, or about 100% of their mean size). On those molecules ωB97M-V (7%) and CCSD(T) (5%) met our marks. The highest step of one atom's removal didn't predict the measured activation energies of eight whole etches of Si and SiO₂, and missed our mark. Three of those, all by halogens or their atoms, had a stage for which no path to a stable product was found, and the other five were off by 0.8 eV on average (about 80%).", "In a random 44 steps with a whole barrier, a harder search from another seed moved that by a mean 0.04 eV (3%), and lowered no highest saddle by over 0.05 eV, but in two it found only a barrier 0.3 or 0.5 eV (5 or 48%) higher. Of eight with a partial or stray path, it lowered one by 1.05 eV (75% of those barriers' mean). Of 11 with no barrier, it gave a saddle in one. ", "Energies are electronic ones, extrapolated to no smearing, with no zero-point, thermal or entropy terms and no spin–orbit coupling. They hold for this slab and coverage, and the slab's size wasn't varied for this case."], "doubts": ["In this step both of the molecule's halves form new bonds. A step in which one atom is taken and the rest escapes as a radical wasn't searched, and may be easier."], "reacting_bonds": {"mechanism_searched": "The reacting Si atom gains F, and the Si atom from which it parts gains F.", "where_the_product's_search_began": "directly", "bonds_to_form": ["Si46–F73", "Si37–F74"], "bonds_to_break": ["F73–F74", "Si46–Si37"]}, "outcome": "No path for this step was found, so the barrier is unknown. The search ended thus: “The search with the potential found no path.” The product is the lowest that a separate search with the potential found, relaxed by DFT.", "values": [{"quantity": "barrier", "definition": "No path was found.", "eV": null}, {"quantity": "reaction energy", "definition": "The energy of the surface after the step less that of the reactants apart. It's negative where the step releases energy. In the surface after the step F74 lies 1.6 Å under Si46, where it may not get directly from the gas.", "eV": {"r²SCAN+rVV10": -6.9, "HSE06-D3(BJ)": -6.61, "rev-vdW-DF2": -6.51, "RPBE": -5.71, "ωB97M-V": -7.08}, "agreement": "The slab's 4 methods with dispersion agree on the sign, and span 0.57 eV, or 8% of r²SCAN+rVV10's value. RPBE, without dispersion, has the same sign as r²SCAN+rVV10.", "zero_point_term_to_add_eV": {"r²SCAN+rVV10": 0.08}}], "states": {"about": "All of these are r²SCAN+rVV10's, unless a key names another method. An atom's number is its place in the cell, and a bonded neighbour is any atom within about 1.3 times the sum of the covalent radii, which at a saddle can be a mere contact. Energies count from the surface before the step, with any arriving gas far away. Stiff vibrations are the harmonic ones above 1300 cm⁻¹, of the atoms around the reacting bonds alone. Bader's charges are left out where their basins were doubtful, and on a slab with covalent bonds between like atoms, where their signs can mislead. Löwdin's are on another scale, and are too positive by the electrons that their orbitals miss, as their mean shows. A slab's gap and edges are those of the whole thin slab at its k-points, surface states and underside included, so they aren't the material's own. Those points omit Γ, so they can overstate even the slab's gap, and serve only to compare states. Where a molecule has no bound empty level, its LUMO is a state of its box. The dipole is the whole cell's, and is positive where its positive end is on top.", "in_order": [{"state": "the surface before the step", "is": "a minimum", "lengths_Å": {"Si46–Si37": 2.35}, "stiff_vibrations_per_cm": [2151, 2153], "bonded_neighbours_Å": {"Si37": "Si46 2.35, Si50 2.35, Si49 2.35, Si31 2.35", "Si46": "F72 1.62, Si37 2.35, Si45 2.35, Si43 2.35"}, "loewdin_charges_e": {"Si37": -0.02, "Si46": 0.7, "mean of all atoms": 0.04}, "gap_eV": {"r²SCAN+rVV10": 1.41, "HSE06-D3(BJ)": 1.84}, "band_edges_from_the_vacuum_eV": {"r²SCAN+rVV10": {"highest_filled": -5.24, "lowest_empty": -3.82}, "HSE06-D3(BJ)": {"highest_filled": -5.48, "lowest_empty": -3.65}}, "dipole_e_Å": -0.13}, {"state": "the arriving gas", "is": "a molecule of F₂", "lengths_Å": {"F73–F74": 1.4}, "bonded_neighbours_Å": {"F73": "F74 1.40", "F74": "F73 1.40"}, "loewdin_charges_e": {"F73": 0.02, "F74": 0.02, "mean of all atoms": 0.02}, "homo_lumo_gap_eV": {"r²SCAN+rVV10": 4.73, "HSE06-D3(BJ)": 7.19}}, {"state": "the surface after the step", "is": "a minimum", "energy_eV": -6.9, "lengths_Å": {"Si46–F73": 1.61, "Si37–F74": 1.66, "F73–F74": 2.45, "Si46–Si37": 3.53}, "stiff_vibrations_per_cm": [2167, 2169], "bonded_neighbours_Å": {"Si37": "F74 1.66, Si31 2.30, Si49 2.31, Si50 2.31", "Si46": "F73 1.61, F72 1.61, F74 2.21, Si43 2.36, Si45 2.36", "F73": "Si46 1.61", "F74": "Si37 1.66, Si46 2.21"}, "loewdin_charges_e": {"Si37": 0.58, "Si46": 1.25, "F73": -0.48, "F74": -0.46, "mean of all atoms": 0.04}, "gap_eV": {"r²SCAN+rVV10": 1.55, "HSE06-D3(BJ)": 1.97}, "band_edges_from_the_vacuum_eV": {"r²SCAN+rVV10": {"highest_filled": -5.41, "lowest_empty": -3.86}, "HSE06-D3(BJ)": {"highest_filled": -5.66, "lowest_empty": -3.69}}, "dipole_e_Å": -0.2, "other_bonds_since_the_reactants": "Si46–F74 formed"}]}, "structures": {"about": "Positions in Å of the reacting groups and the atoms that hold them, with the vacuum along +z. The minima and saddles are r²SCAN+rVV10's. The slab is periodic in its plane, so two bonded atoms may be printed a cell apart.", "the surface before the step": "Si31 5.76 5.55 11.41; Si37 5.77 5.55 13.76; Si43 1.92 5.55 13.77; Si45 3.84 2.21 13.77; Si46 3.84 4.44 14.51; Si49 7.69 4.44 14.53; Si50 5.77 7.77 14.53; F72 3.85 4.44 16.12", "the surface after the step": "Si31 5.89 5.62 11.24; Si37 5.93 5.64 13.54; Si43 1.76 5.49 13.90; Si45 3.71 2.11 13.90; Si46 3.19 4.06 15.11; Si49 7.62 4.39 14.52; Si50 5.69 7.72 14.52; F72 2.28 3.54 16.34; F73 4.38 4.74 15.95; F74 4.50 4.81 13.50"}, "run_times": ["r²SCAN+rVV10 relaxation, with the learned potential PET-MAD choosing the steps, 5 runs (72 to 74 atoms): 26 to 48 s each on 16 vCPUs (AMD EPYC, Intel Xeon).", "r²SCAN+rVV10 single point, with a search for lower electronic states, 7 runs (72 to 74 atoms): 39 to 96 s each on 16 vCPUs (AMD EPYC, Intel Xeon).", "search for the step's paths with the learned potential PET-MAD and D3(BJ), 2 runs (74 atoms): 565 to 1,948 s each on 16 vCPUs (AMD EPYC).", "starts for a second search with the learned potential PET-MAD and D3(BJ), 2 runs (74 atoms): 120 to 208 s each on 8 vCPUs (AMD EPYC, Intel Xeon).", "searches for saddles and their ends with a learned potential, and not DFT, 2 runs (74 atoms): 196 to 313 s each on one shared H100.", "search for the lowest product with the learned potential PET-MAD and D3(BJ) (74 atoms): 148 s on 16 vCPUs (AMD EPYC).", "r²SCAN+rVV10 relaxation of a molecule in the DFT code, with the learned potential PET-MAD choosing the steps (2 atoms): 16 s on 8 vCPUs (AMD EPYC).", "r²SCAN+rVV10 single point of a molecule in the DFT code, with a search for lower electronic states (2 atoms): 18 s on 8 vCPUs (AMD EPYC).", "rev-vdW-DF2 single point of a molecule in the DFT code, with a search for lower electronic states (2 atoms): 8 s on 8 vCPUs (AMD EPYC).", "RPBE single point of a molecule in the DFT code, with a search for lower electronic states (2 atoms): 5 s on 8 vCPUs (AMD EPYC).", "HSE06-D3(BJ) single point of a molecule in the DFT code, with a search for lower electronic states (2 atoms): 14 s on 8 vCPUs (AMD EPYC).", "ωB97M-V single point of a molecule in the DFT code, with a search for lower electronic states (2 atoms): 33 s on 8 vCPUs (AMD EPYC).", "rev-vdW-DF2 single point, with a search for lower electronic states, 4 runs (72 to 74 atoms): 28 to 41 s each on 16 vCPUs (AMD EPYC).", "RPBE single point, with a search for lower electronic states, 4 runs (72 to 74 atoms): 21 to 32 s each on 16 vCPUs (AMD EPYC).", "HSE06-D3(BJ) single point, with a search for lower electronic states, 4 runs (72 to 74 atoms): 13 to 19 s each on one H200.", "ωB97M-V single point, with a search for lower electronic states, 3 runs (72 to 74 atoms): 36 to 40 s each on one H200.", "r²SCAN+rVV10 force constants by finite differences in the DFT code, 4 runs (72 to 74 atoms): 272 to 398 s each on 16 vCPUs (AMD EPYC).", "r²SCAN+rVV10 force constants by finite differences in the DFT code (2 atoms): 20 s on 8 vCPUs (AMD EPYC).", "r²SCAN+rVV10 search for saddles and their ends in the DFT code, with the learned potential PET-MAD choosing the steps (74 atoms): 268 s on 16 vCPUs (AMD EPYC).", "ωB97M-V single point, with a search for lower electronic states (72 atoms): 43 s on one H100.", "search for open lines to the bond with the learned potential PET-MAD and D3(BJ) (74 atoms): 353 s on 16 vCPUs (Intel Xeon).", "search for an intact product with the learned potential PET-MAD and D3(BJ) (74 atoms): 234 s on 16 vCPUs (AMD EPYC)."]}